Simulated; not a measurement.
{"formula": "Y3Zn3Ga", "space_group": "Imm2", "property": "magnetic ground state among collinear orders", "method": {"name": "r²SCAN", "program": "dft", "known_error": "On metals with no moment on V to Ni or in an f shell in our tests, it told rightly whether a magnet has a net moment or is an antiferromagnet in 4 of 7, gave moments to 7 of 18 that have no magnetic order, and made weak magnets' moments several times too large. Its competing phases and elements may have used any of our builds. Put on one zero, their energies agreed within 0.13 meV per atom in nine of ten, but about one magnetic run in fifty ended in another state."}, "notes": ["The moments are spins alone, and a site's is that within a sphere whose radius is about 0.4 of its atom's shortest bond.", "A label such as Y1 counts that element's sites, in the structure's order.", "The polarisation is averaged over about 0.1 eV.", "r²SCAN can give a metal moments that are too large, or that the real one lacks, and can choose the wrong order."], "caution": "Some of these results are doubtful; see the notes after them.", "structure": {"cell": {"a": 3.736, "b": 4.327, "c": 19.13}, "sites": [["Y", "2a", 0, 0, 0], ["Y", "2a", 0, 0, 0.3815], ["Y", "2b", 0, 0.5, 0.1904], ["Zn", "2a", 0, 0, 0.5523], ["Zn", "2a", 0, 0, 0.8282], ["Zn", "2b", 0, 0.5, 0.757], ["Ga", "2b", 0, 0.5, 0.6261]], "relaxed_in": "r²SCAN", "starting_structure": "a calculated one from the Alexandria database"}, "values": {"magnetic_order": "ferromagnetic", "kind_of_order_is_decided_in_this_method": false, "net_moment_μB_per_formula_unit": 1.04, "magnetisation_T": 0.079, "site_moments_μB": {"Y1": 0.18, "Y2": 0.18, "Y3": 0.03}, "spin_polarisation_at_fermi_level_percent": 12, "list_of_orders": [{"order": "parallel spins", "energy_meV_per_magnetic_atom": 0}, {"order": "spins opposed in all of the Y1–Y2 pairs at 7.32 Å", "energy_meV_per_magnetic_atom": 4.4}, {"order": "no moments", "energy_meV_per_magnetic_atom": 35}]}, "ground_state": {"method": "r²SCAN", "program": "dft", "energy_above_hull_meV_per_atom": 52}, "notes_on_the_results": {"notes": ["By their coarse meshes of k-points, the list's energies can be several meV off.", "The magnetic order is undecided, since the lowest states are too close to rank with confidence. One of them has opposed spins and no net moment, and the values are for another.", "This is the lowest state found from 11 collinear starts. The list's distances and energies, per magnetic atom, are from rougher runs with fewer k-points, on the structure relaxed from parallel spins. With the two compared states relaxed and with the full k-points, the best other state lies 0.4 meV per magnetic atom higher. The atoms that count as magnetic here are 2/3 of the Y."]}}